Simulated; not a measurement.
{"formula": "V9GaGeSi", "space_group": "Pmm2", "property": "plasma frequency and Fermi velocity", "method": {"name": "r²SCAN", "program": "The DFT code and BoltzTraP2 26.3.1", "known_error": "In our tests on 28 metals, its plasma frequencies missed the measured ones by 13% in the median and were mostly too high, most of all in the magnets Fe and FeSn, at 1.7 and 2.6 times the measured."}, "notes": ["BoltzTraP2 interpolated the bands from 1960 irreducible k-points. The sums over the Fermi surface are at 300 K, without spin–orbit coupling. The plasma frequency is Drude's, unscreened. All electrons are taken to have one mean free path λ, which isn't calculated. Correlations that make electrons heavier are left out.", "These are the figures of the magnetic order that is given, and can change much with that order."], "caution": "The crystal's structure or ground state is in some doubt; see the notes after the results.", "values": {"plasma_frequency_eV": 2.54, "rms_fermi_velocity_1e5_m_per_s": 1.73, "resistivity_times_mean_free_path_1e-16_ohm_m2": 14.6, "lowest_plasma_frequency_eV": 2.34, "highest_plasma_frequency_eV": 2.67, "resistivity_times_mean_free_path_along_best_axis_1e-16_ohm_m2": 13.1, "resistivity_times_mean_free_path_along_worst_axis_1e-16_ohm_m2": 17.8, "spin_polarisation_of_current_percent": -11}, "structure": {"cell": {"a": 4.726, "b": 4.721, "c": 14.17}, "sites": [["V", "1a", 0, 0, 0], ["V", "1a", 0, 0, 0.1631], ["V", "1a", 0, 0, 0.3289], ["V", "1a", 0, 0, 0.4958], ["V", "1a", 0, 0, 0.6645], ["V", "1a", 0, 0, 0.8317], ["V", "2f", 0.2475, 0.5, 0.4099], ["V", "2f", 0.2503, 0.5, 0.7473], ["V", "2f", 0.2554, 0.5, 0.0841], ["V", "2h", 0.5, 0.2454, 0.9175], ["V", "2h", 0.5, 0.2475, 0.5804], ["V", "2h", 0.5, 0.2549, 0.2446], ["Ga", "1b", 0, 0.5, 0.5792], ["Ga", "1b", 0, 0.5, 0.9155], ["Ge", "1c", 0.5, 0, 0.4122], ["Ge", "1c", 0.5, 0, 0.7484], ["Si", "1b", 0, 0.5, 0.2467], ["Si", "1c", 0.5, 0, 0.0816]], "relaxed_in": "r²SCAN", "starting_structure": "a calculated one from the Materials Project"}, "ground_state": {"method": "r²SCAN", "program": "dft", "energy_above_hull_meV_per_atom": 19, "magnetic_order": "ferromagnetic", "kind_of_order_is_decided_in_this_method": false}, "notes_on_the_results": {"notes": ["The plasma frequency is 2.67 eV along a, 2.62 along b and 2.34 along c, with a root mean square of 2.54.", "The resistivity times λ is 13.1 × 10⁻¹⁶ Ω m² along a, 13.7 along b and 17.8 along c, with a harmonic mean of 14.6.", "The mean plasma frequency is 1.70 eV for the majority spin and 1.89 eV for the minority spin, which add in squares. In these sums the two spins have 0.36 and 0.73 states per eV and atom, with root-mean-square velocities of 2.00 and 1.57 × 10⁵ m/s. With one relaxation time, the current's spin polarisation is 11%, in favour of the minority spin.", "The remaining notes are on the crystal's structure and ground state.", "The magnetic order is undecided, since the lowest states are too close to rank with confidence. DFT often gives a metal weak moments that the real one lacks, so this one's may not be real."]}, "run_times": {"this_property": ["r²SCAN single point with band energies, 16 runs (24 atoms, 288 k-points, spin-polarised): from 2.1 min (bands at 279 k-points) to 8.7 min (bands at 327 k-points) on 16 vCPUs, summing to 88 min.", "BoltzTraP2, band interpolation and Boltzmann transport, 5 runs (24 atoms): from 6 s (49 bands, 60 irreducible k-points) to 33 s (50 bands, 1,960 irreducible k-points) on 4 vCPUs (Intel Xeon), summing to 63 s.", "Together these used 24 vCPU-hours."]}}